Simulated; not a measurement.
{"material": "Ti₃Sb on CdZnTe₂(110)", "family": "metallic compounds on III–V and II–VI semiconductors", "design": {"semiconductor": "CdZnTe2", "face": "(110)", "contact": "Ti3Sb"}, "name": "Ti₃Sb on CdZnTe₂(110)", "semiconductor": "CdZnTe2", "semiconductor_face": "(110)", "contact": "Ti3Sb", "contact_structure": "relaxed from COD 1531827", "contact_space_group": "Pm-3n", "spin": "none, so any magnetic order is left out", "terminating_element": null, "segregated_element": null, "method": "Periodic cells of alternating semiconductor and contact, each with two interfaces and its own orientation of the contact, which takes the strain. The learned potential PET-MAD chose each cell's endings and arrangement. Our DFT code then relaxed all but the semiconductor's middle in r²SCAN (PAW, 480 eV). A barrier joins r²SCAN's Fermi level to the bulk's HSE06 band edges through the electrostatic potential in that middle, with spin–orbit coupling in the valence edge. It and the interface energy are means of the cell's two interfaces. The interface energy is against the bulk semiconductor and the strained contact, whose strain energy is the learned potential's, at the chemical potentials given, which are in the middle of any range that is left free, and against the pure element for any added atoms. That with no reservoir has each cell at the potentials that favour it least, of those that the two crystals allow with the difference between the two mixed elements held as given. A relaxation has settled once its forces are under 0.12 eV/Å and the next step promises under 0.03 eV, or once they are under 0.35 eV/Å and two steps have gained under 0.03 eV.", "check_against_measurements": {"summary": "This method failed its comparison with measurements on such contacts. Against 47 published barriers of cleanly laid contacts on III–V crystals, nearly all pure metals and two on an antimony-covered face, it was 0.30 eV off (root mean square), and 0.19 eV too low on average. The difference between two contacts on one crystal was 0.22 eV off, which is worse than the 0.17 eV of predicting none, though the difference between two semiconductors under one metal did beat that. These compounds, the ordered alloys and interface energies are unchecked. So these values are this method's, and aren't known to be a real contact's.", "properties": {}}, "notes": ["every interface is clean and at 0 K; the search lets the outer 3 to 4 Å of each crystal mix, which for a reactive metal can take up most or all of the contact, as that may be only 11 Å thick", "the search is short and can miss the lowest arrangement, and the barriers have no image lowering or band bending", "the k-mesh is shifted to leave out the zone's centre, so states at a band's very edge aren't sampled; a negative barrier means that the Fermi level lies in the band, and its size is rough", "VASP supplied the band edges' small steps from the k-mesh to the true extrema, and the spin–orbit shift", "the two mixed elements' chemical potentials differ as the energies of formation of CdTe and ZnTe do, or as nearly as the contact allows", "CdZnTe₂ is an ordered crystal, which stands for the alloy with equal parts", "a parent compound's calculated gap is 0.2 to 0.4 eV too narrow, so this crystal's is probably narrower than the real alloy's", "the comparison with measurements above has no II–VI crystal; in a separate one, electron barriers on ZnS, ZnTe and CdTe were nearly 0.4 eV too low"], "caution": "Some of these results are doubtful; see the notes after them.", "electron_barrier_eV": 0.65, "hole_barrier_eV": 0.83, "hse06_band_gap_eV": 1.48, "interface_energy_J_per_m2": 0.48, "interface_energy_with_no_reservoir_J_per_m2": 0.97, "values_are": "means over the cells", "cells_without_a_result": 0, "barrier_standard_error_eV": 0.24, "barrier_standard_error_is": "from these cells' scatter", "chemical_potentials_against_the_elements_eV": {"Cd": -0.56, "Zn": -0.56, "Te": -0.56, "Ti": -0.29, "Sb": -0.87}, "cells": [{"contact_face": "(110)", "contact_strains_percent": [0.1, -0.8], "area_angstrom2": 114.0, "formula": "Cd20Sb24Te47Ti64Zn20", "electron_barrier_eV": 0.4, "hole_barrier_eV": 1.07, "interface_energy_J_per_m2": 0.52, "rough_electron_barriers_at_the_semiconductors_upper_and_lower_faces_from_the_field_in_its_middle_eV": [0.48, 0.33], "depth_of_the_deepest_atom_whose_bonding_differs_from_the_bulks_angstrom": 4.9, "k_mesh": [4, 2, 1], "largest_force_eV_per_angstrom": 0.079, "relaxation_settled": true, "thickest_mixed_layer_angstrom": 0.0, "contact_atoms": 88, "contact_atoms_over_3.6_angstrom_from_the_semiconductors": 61, "structure_from_the_learned_potential": {"lattice_angstrom": [[8.936, 0.0, 0.0], [0.0, 12.753, 0.0], [-1.269, 4.078, 38.934]], "species": ["Ti", "Ti", "Ti", "Ti", "Ti", "Ti", "Ti", "Ti", "Ti", "Ti", "Ti", "Ti", "Sb", "Sb", "Sb", "Sb", "Sb", "Sb", "Ti", "Ti", "Ti", "Ti", "Ti", "Te", "Te", "Te", "Te", "Te", "Te", "Te", "Te", "Cd", "Cd", "Cd", "Cd", "Zn", "Te", "Zn", "Te", "Zn", "Te", "Zn", "Te", "Te", "Cd", "Te", "Cd", "Te", "Cd", "Te", "Cd", "Zn", "Te", "Zn", "Te", "Zn", "Te", "Zn", "Te", "Te", "Cd", "Te", "Cd", "Te", "Cd", "Te", "Cd", "Zn", "Te", "Zn", "Te", "Zn", "Te", "Zn", "Te", "Te", "Cd", "Te", "Cd", "Te", "Cd", "Te", "Cd", "Zn", "Te", "Zn", "Te", "Zn", "Te", "Zn", "Te", "Te", "Cd", "Te", "Cd", "Te", "Cd", "Te", "Cd", "Zn", "Zn", "Zn", "Te", "Te", "Te", "Te", "Te", "Te", "Zn", "Te", "Ti", "Ti", "Ti", "Ti", "Ti", "Sb", "Sb", "Sb", "Sb", "Sb", "Sb", "Ti", "Ti", "Ti", "Ti", "Ti", "Ti", "Ti", "Ti", "Ti", "Ti", "Ti", "Ti", "Ti", "Ti", "Ti", "Ti", "Ti", "Ti", "Sb", "Sb", "Sb", "Sb", "Sb", "Sb", "Ti", "Ti", "Ti", "Ti", "Ti", "Ti", "Ti", "Ti", "Ti", "Ti", "Ti", "Ti", "Ti", "Ti", "Ti", "Ti", "Ti", "Ti", "Sb", "Sb", "Sb", "Sb", "Sb", "Sb", "Ti", "Ti", "Ti", "Ti", "Ti", "Ti"], "cartesian_positions_angstrom": [[5.664, 8.036, -16.302], [8.615, 3.804, -15.996], [1.214, 1.685, -16.005], [7.091, 5.864, -16.052], [2.786, 12.294, -15.993], [4.249, 10.186, -16.007], [4.2, 5.331, -15.251], [7.181, 10.633, -15.302], [1.124, 6.564, -15.004], [7.39, 1.259, -14.907], [1.377, 9.581, -14.976], [3.952, 2.082, -14.836], [7.745, 8.097, -14.562], [3.647, 7.915, -14.378], [9.399, 12.074, -14.351], [5.236, 12.231, -14.311], [6.336, 3.85, -14.175], [1.862, 4.038, -14.194], [5.671, 6.378, -13.273], [1.098, 1.66, -13.189], [5.552, 9.494, -13.269], [8.468, 5.692, -12.972], [2.921, 11.608, -13.143], [1.274, 7.885, -12.439], [3.494, 1.376, -12.03], [7.657, 1.465, -12.06], [6.937, 7.777, -11.477], [4.28, 10.501, -10.956], [4.487, 5.09, -10.377], [0.044, 11.407, -10.07], [8.985, 4.911, -10.162], [1.902, 9.328, -9.949], [6.631, 3.32, -10.154], [2.324, 3.277, -10.18], [6.728, 9.97, -9.522], [0.056, -0.048, -7.809], [6.653, 7.802, -7.742], [-0.022, 6.315, -7.868], [6.759, 1.525, -7.898], [4.492, 0.412, -7.375], [2.238, 7.721, -7.752], [4.468, 6.238, -7.955], [2.23, 1.539, -7.892], [0.0, 11.288, -5.585], [6.702, 9.564, -5.585], [0.0, 4.912, -5.585], [6.702, 3.188, -5.585], [4.468, 11.288, -5.585], [2.234, 9.564, -5.585], [4.468, 4.912, -5.585], [2.234, 3.188, -5.585], [0.0, 0.0, -3.351], [6.702, 7.841, -3.351], [0.0, 6.376, -3.351], [6.702, 1.464, -3.351], [4.468, 0.0, -3.351], [2.234, 7.841, -3.351], [4.468, 6.376, -3.351], [2.234, 1.464, -3.351], [0.0, 11.288, -1.117], [6.702, 9.564, -1.117], [0.0, 4.912, -1.117], [6.702, 3.188, -1.117], [4.468, 11.288, -1.117], [2.234, 9.564, -1.117], [4.468, 4.912, -1.117], [2.234, 3.188, -1.117], [0.0, 0.0, 1.117], [6.702, 7.841, 1.117], [0.0, 6.376, 1.117], [6.702, 1.464, 1.117], [4.468, 0.0, 1.117], [2.234, 7.841, 1.117], [4.468, 6.376, 1.117], [2.234, 1.464, 1.117], [0.0, 11.288, 3.351], [6.702, 9.564, 3.351], [0.0, 4.912, 3.351], [6.702, 3.188, 3.351], [4.468, 11.288, 3.351], [2.234, 9.564, 3.351], [4.468, 4.912, 3.351], [2.234, 3.188, 3.351], [0.0, 0.0, 5.585], [6.702, 7.841, 5.585], [0.0, 6.376, 5.585], [6.702, 1.464, 5.585], [4.468, 0.0, 5.585], [2.234, 7.841, 5.585], [4.468, 6.376, 5.585], [2.234, 1.464, 5.585], [-0.04, 11.24, 7.794], [6.692, 9.393, 8.0], [0.109, 4.825, 7.697], [6.601, 3.425, 7.59], [4.429, 11.127, 7.741], [2.143, 9.397, 7.962], [4.455, 5.118, 7.844], [2.485, 3.186, 7.795], [0.074, 0.381, 9.566], [0.054, 6.308, 9.802], [4.724, -0.01, 9.746], [6.757, 1.709, 9.844], [6.707, 7.678, 10.322], [2.427, 1.302, 10.343], [1.798, 8.105, 10.538], [4.089, 4.615, 11.275], [8.92, 4.248, 11.611], [3.991, 7.248, 11.833], [5.931, 11.464, 11.72], [6.341, 3.478, 11.952], [8.723, 7.226, 12.549], [2.302, 3.12, 12.677], [6.007, 8.847, 12.744], [3.421, 12.625, 12.816], [0.659, 1.155, 13.65], [8.329, 9.87, 13.747], [3.58, 9.949, 13.815], [6.6, 5.876, 13.781], [5.247, 1.701, 13.76], [2.096, 5.828, 13.887], [7.152, 12.41, 14.267], [4.328, 4.236, 14.365], [7.734, 3.23, 14.315], [4.443, 7.458, 14.646], [1.532, 11.533, 14.638], [1.379, 8.301, 14.733], [2.928, 1.481, 15.402], [7.403, 7.901, 15.58], [1.446, 3.55, 15.514], [4.407, 12.194, 15.523], [5.894, 9.967, 15.58], [8.868, 5.793, 15.657], [2.925, 6.312, 16.507], [5.974, 2.055, 16.383], [8.891, 10.492, 16.446], [5.901, 5.232, 16.394], [8.85, 0.94, 16.329], [2.9, 9.44, 16.526], [8.142, 3.604, 17.283], [2.158, 12.132, 17.346], [5.165, 7.854, 17.412], [3.708, 3.626, 17.28], [6.669, 12.152, 17.278], [0.672, 7.858, 17.458], [1.434, 5.176, 18.316], [4.422, 0.975, 18.21], [7.376, 9.509, 18.31], [1.455, 2.041, 18.242], [4.443, 10.552, 18.264], [7.396, 6.232, 18.33], [7.443, 1.515, 19.12], [1.411, 10.001, 19.209], [4.41, 5.721, 19.247], [8.868, 12.126, 19.21], [2.912, 7.831, 19.253], [5.942, 3.651, 19.158], [8.889, 4.156, 20.114], [2.936, 12.637, 20.06], [5.923, 8.37, 20.159], [2.933, 3.138, 20.074], [5.895, 11.589, 20.063], [8.871, 7.338, 20.205], [5.162, 1.518, 20.938], [8.12, 10.009, 21.094], [2.201, 5.734, 21.128], [0.748, 1.504, 21.051], [3.652, 9.954, 20.986], [6.636, 5.751, 21.114], [7.407, 3.082, 21.875], [1.419, 11.592, 21.983], [4.395, 7.315, 22.093], [7.45, 12.709, 21.869], [1.424, 8.378, 22.015], [4.463, 4.164, 21.988]]}, "structure_relaxed_in_r2scan": {"lattice_angstrom": [[8.936, 0.0, 0.0], [0.0, 12.753, 0.0], [-1.252, 4.02, 39.004]], "species": ["Ti", "Ti", "Ti", "Ti", "Ti", "Ti", "Ti", "Ti", "Ti", "Ti", "Ti", "Ti", "Sb", "Sb", "Sb", "Sb", "Sb", "Sb", "Ti", "Ti", "Ti", "Ti", "Ti", "Te", "Te", "Te", "Te", "Te", "Te", "Te", "Te", "Cd", "Cd", "Cd", "Cd", "Zn", "Te", "Zn", "Te", "Zn", "Te", "Zn", "Te", "Te", "Cd", "Te", "Cd", "Te", "Cd", "Te", "Cd", "Zn", "Te", "Zn", "Te", "Zn", "Te", "Zn", "Te", "Te", "Cd", "Te", "Cd", "Te", "Cd", "Te", "Cd", "Zn", "Te", "Zn", "Te", "Zn", "Te", "Zn", "Te", "Te", "Cd", "Te", "Cd", "Te", "Cd", "Te", "Cd", "Zn", "Te", "Zn", "Te", "Zn", "Te", "Zn", "Te", "Te", "Cd", "Te", "Cd", "Te", "Cd", "Te", "Cd", "Zn", "Zn", "Zn", "Te", "Te", "Te", "Te", "Te", "Te", "Zn", "Te", "Ti", "Ti", "Ti", "Ti", "Ti", "Sb", "Sb", "Sb", "Sb", "Sb", "Sb", "Ti", "Ti", "Ti", "Ti", "Ti", "Ti", "Ti", "Ti", "Ti", "Ti", "Ti", "Ti", "Ti", "Ti", "Ti", "Ti", "Ti", "Ti", "Sb", "Sb", "Sb", "Sb", "Sb", "Sb", "Ti", "Ti", "Ti", "Ti", "Ti", "Ti", "Ti", "Ti", "Ti", "Ti", "Ti", "Ti", "Ti", "Ti", "Ti", "Ti", "Ti", "Ti", "Sb", "Sb", "Sb", "Sb", "Sb", "Sb", "Ti", "Ti", "Ti", "Ti", "Ti", "Ti"], "cartesian_positions_angstrom": [[5.646, 8.085, -16.368], [8.592, 3.84, -16.001], [1.185, 1.74, -16.066], [7.118, 5.895, -16.063], [2.761, 12.34, -16.025], [4.204, 10.251, -16.069], [4.179, 5.406, -15.31], [7.162, 10.694, -15.35], [1.103, 6.625, -15.041], [7.369, 1.33, -14.918], [1.342, 9.648, -14.998], [3.896, 2.08, -14.872], [7.709, 8.171, -14.622], [3.643, 8.005, -14.419], [9.356, 12.123, -14.369], [5.204, 12.284, -14.333], [6.306, 3.881, -14.196], [1.879, 4.112, -14.217], [5.667, 6.447, -13.393], [1.016, 1.75, -13.252], [5.581, 9.549, -13.287], [8.425, 5.67, -13.135], [2.866, 11.641, -13.152], [1.208, 7.969, -12.495], [3.4, 1.412, -12.043], [7.591, 1.424, -12.028], [6.912, 7.768, -11.525], [4.321, 10.618, -10.93], [4.46, 5.108, -10.348], [0.16, 11.372, -10.073], [8.971, 4.943, -10.181], [2.027, 9.288, -9.976], [6.621, 3.359, -10.2], [2.296, 3.304, -10.161], [6.802, 9.963, -9.625], [0.06, -0.062, -7.83], [6.666, 7.835, -7.758], [-0.019, 6.334, -7.894], [6.768, 1.531, -7.915], [4.505, 0.428, -7.375], [2.253, 7.716, -7.735], [4.488, 6.253, -7.957], [2.232, 1.54, -7.88], [0.0, 11.288, -5.585], [6.702, 9.564, -5.585], [0.0, 4.912, -5.585], [6.702, 3.188, -5.585], [4.468, 11.288, -5.585], [2.234, 9.564, -5.585], [4.468, 4.912, -5.585], [2.234, 3.188, -5.585], [0.0, 0.0, -3.351], [6.702, 7.841, -3.351], [0.0, 6.376, -3.351], [6.702, 1.464, -3.351], [4.468, 0.0, -3.351], [2.234, 7.841, -3.351], [4.468, 6.376, -3.351], [2.234, 1.464, -3.351], [0.0, 11.288, -1.117], [6.702, 9.564, -1.117], [0.0, 4.912, -1.117], [6.702, 3.188, -1.117], [4.468, 11.288, -1.117], [2.234, 9.564, -1.117], [4.468, 4.912, -1.117], [2.234, 3.188, -1.117], [0.0, 0.0, 1.117], [6.702, 7.841, 1.117], [0.0, 6.376, 1.117], [6.702, 1.464, 1.117], [4.468, 0.0, 1.117], [2.234, 7.841, 1.117], [4.468, 6.376, 1.117], [2.234, 1.464, 1.117], [0.0, 11.288, 3.351], [6.702, 9.564, 3.351], [0.0, 4.912, 3.351], [6.702, 3.188, 3.351], [4.468, 11.288, 3.351], [2.234, 9.564, 3.351], [4.468, 4.912, 3.351], [2.234, 3.188, 3.351], [0.0, 0.0, 5.585], [6.702, 7.841, 5.585], [0.0, 6.376, 5.585], [6.702, 1.464, 5.585], [4.468, 0.0, 5.585], [2.234, 7.841, 5.585], [4.468, 6.376, 5.585], [2.234, 1.464, 5.585], [-0.038, 11.238, 7.8], [6.703, 9.394, 8.029], [0.124, 4.844, 7.693], [6.621, 3.443, 7.6], [4.447, 11.123, 7.722], [2.156, 9.41, 7.97], [4.457, 5.114, 7.838], [2.483, 3.181, 7.816], [0.01, 0.359, 9.61], [0.08, 6.317, 9.822], [4.722, -0.02, 9.751], [6.731, 1.739, 9.85], [6.7, 7.666, 10.335], [2.407, 1.279, 10.302], [1.83, 8.136, 10.551], [4.126, 4.595, 11.309], [9.005, 4.24, 11.605], [3.973, 7.22, 11.906], [5.978, 11.464, 11.687], [6.401, 3.488, 12.021], [8.74, 7.19, 12.588], [2.426, 3.026, 12.767], [5.986, 8.884, 12.736], [3.277, 12.659, 12.824], [0.589, 1.134, 13.65], [8.311, 9.83, 13.77], [3.553, 9.98, 13.832], [6.604, 5.898, 13.794], [5.206, 1.669, 13.723], [2.109, 5.806, 13.918], [7.105, 12.358, 14.254], [4.357, 4.223, 14.4], [7.836, 3.324, 14.296], [4.453, 7.49, 14.676], [1.46, 11.526, 14.632], [1.362, 8.275, 14.745], [2.886, 1.489, 15.35], [7.392, 7.889, 15.654], [1.424, 3.522, 15.552], [4.42, 12.235, 15.513], [5.856, 9.946, 15.592], [8.871, 5.793, 15.69], [2.928, 6.295, 16.542], [5.98, 2.058, 16.356], [8.867, 10.488, 16.473], [5.888, 5.236, 16.407], [8.822, 0.928, 16.353], [2.902, 9.409, 16.547], [8.125, 3.617, 17.338], [2.157, 12.131, 17.337], [5.155, 7.839, 17.457], [3.707, 3.614, 17.298], [6.652, 12.142, 17.276], [0.672, 7.857, 17.502], [1.424, 5.153, 18.39], [4.44, 0.97, 18.219], [7.353, 9.509, 18.326], [1.443, 2.029, 18.241], [4.45, 10.541, 18.293], [7.384, 6.253, 18.367], [7.409, 1.493, 19.129], [1.424, 10.019, 19.224], [4.394, 5.693, 19.271], [8.853, 12.128, 19.197], [2.904, 7.808, 19.276], [5.93, 3.653, 19.197], [8.889, 4.169, 20.177], [2.931, 12.634, 20.057], [5.923, 8.347, 20.185], [2.906, 3.128, 20.096], [5.861, 11.578, 20.057], [8.892, 7.304, 20.252], [5.142, 1.518, 20.962], [8.124, 10.002, 21.11], [2.21, 5.73, 21.169], [0.731, 1.49, 21.072], [3.663, 9.936, 21.009], [6.618, 5.752, 21.147], [7.388, 3.088, 21.895], [1.436, 11.573, 22.014], [4.384, 7.299, 22.144], [7.437, 12.703, 21.9], [1.448, 8.378, 22.046], [4.442, 4.177, 22.036]]}}, {"contact_face": "(110)", "contact_strains_percent": [6.2, 5.2], "area_angstrom2": 85.5, "formula": "Cd21Sb16Te45Ti40Zn18", "electron_barrier_eV": 0.89, "hole_barrier_eV": 0.59, "interface_energy_J_per_m2": 0.45, "k_mesh": [4, 2, 1], "largest_force_eV_per_angstrom": 0.064, "relaxation_settled": true, "thickest_mixed_layer_angstrom": 0.0, "contact_atoms": 56, "contact_atoms_over_3.6_angstrom_from_the_semiconductors": 37, "structure_from_the_learned_potential": {"lattice_angstrom": [[4.468, 6.376, 0.0], [-8.936, 6.376, 0.0], [-4.714, 0.851, 44.939]], "species": ["Ti", "Ti", "Ti", "Ti", "Ti", "Ti", "Ti", "Ti", "Ti", "Ti", "Ti", "Ti", "Sb", "Sb", "Sb", "Sb", "Te", "Te", "Te", "Cd", "Te", "Te", "Cd", "Cd", "Zn", "Te", "Zn", "Te", "Te", "Zn", "Te", "Cd", "Cd", "Cd", "Te", "Te", "Zn", "Te", "Zn", "Te", "Zn", "Te", "Te", "Cd", "Te", "Cd", "Te", "Cd", "Zn", "Te", "Zn", "Te", "Zn", "Te", "Te", "Cd", "Te", "Cd", "Te", "Cd", "Zn", "Te", "Zn", "Te", "Zn", "Te", "Te", "Cd", "Te", "Cd", "Te", "Cd", "Zn", "Te", "Zn", "Te", "Zn", "Te", "Te", "Cd", "Te", "Cd", "Te", "Cd", "Zn", "Te", "Te", "Te", "Zn", "Zn", "Cd", "Cd", "Te", "Cd", "Te", "Te", "Te", "Te", "Te", "Te", "Ti", "Ti", "Ti", "Ti", "Sb", "Sb", "Sb", "Sb", "Ti", "Ti", "Ti", "Ti", "Ti", "Ti", "Ti", "Ti", "Ti", "Ti", "Ti", "Ti", "Sb", "Sb", "Sb", "Sb", "Ti", "Ti", "Ti", "Ti", "Ti", "Ti", "Ti", "Ti", "Ti", "Ti", "Ti", "Ti", "Sb", "Sb", "Sb", "Sb"], "cartesian_positions_angstrom": [[-5.913, 4.871, -20.232], [-2.811, 4.699, -20.247], [-1.59, 1.66, -20.154], [-7.176, 7.918, -20.042], [2.303, 4.768, -19.134], [0.051, 6.362, -19.068], [-4.366, 9.569, -19.008], [-2.14, 7.959, -18.965], [-3.895, 3.174, -18.261], [-0.552, 3.144, -18.236], [-4.803, 6.394, -18.137], [-8.293, 6.376, -18.008], [-2.048, 10.692, -17.674], [-2.215, 5.243, -17.643], [2.447, 7.183, -17.561], [-6.825, 8.772, -17.434], [-0.455, 7.807, -16.568], [-3.756, 8.23, -16.536], [-4.444, 11.599, -14.722], [-6.594, 9.757, -14.559], [0.002, 4.895, -14.476], [-4.543, 5.012, -14.438], [-2.369, 9.851, -14.069], [-2.298, 3.485, -14.01], [0.042, 0.077, -12.387], [-6.658, 7.935, -12.386], [-0.012, 6.257, -12.252], [2.186, 7.769, -12.227], [-2.243, 7.784, -12.227], [-4.513, 6.368, -12.206], [-4.442, 11.339, -10.126], [-6.667, 9.591, -10.096], [-2.26, 3.162, -10.01], [-2.245, 9.563, -10.022], [-4.481, 4.907, -9.991], [-0.019, 4.876, -9.992], [-4.482, 6.39, -7.79], [-2.244, 7.836, -7.803], [-8.919, 6.368, -7.836], [-6.701, 7.866, -7.849], [-0.012, 6.374, -7.798], [2.23, 7.811, -7.796], [-4.468, 4.912, -5.585], [-2.234, 9.564, -5.585], [-4.468, 11.288, -5.585], [2.234, 3.188, -5.585], [0.0, 4.912, -5.585], [-2.234, 3.188, -5.585], [-4.468, 6.376, -3.351], [-2.234, 7.841, -3.351], [-8.936, 6.376, -3.351], [-6.702, 7.841, -3.351], [0.0, 6.376, -3.351], [2.234, 7.841, -3.351], [-4.468, 4.912, -1.117], [-2.234, 9.564, -1.117], [-4.468, 11.288, -1.117], [2.234, 3.188, -1.117], [0.0, 4.912, -1.117], [-2.234, 3.188, -1.117], [-4.468, 6.376, 1.117], [-2.234, 7.841, 1.117], [-8.936, 6.376, 1.117], [-6.702, 7.841, 1.117], [0.0, 6.376, 1.117], [2.234, 7.841, 1.117], [-4.468, 4.912, 3.351], [-2.234, 9.564, 3.351], [-4.468, 11.288, 3.351], [2.234, 3.188, 3.351], [0.0, 4.912, 3.351], [-2.234, 3.188, 3.351], [-4.468, 6.376, 5.585], [-2.234, 7.841, 5.585], [-8.936, 6.376, 5.585], [-6.702, 7.841, 5.585], [0.0, 6.376, 5.585], [2.234, 7.841, 5.585], [-4.467, 4.881, 7.812], [-2.258, 9.558, 7.838], [-4.462, 11.33, 7.862], [2.256, 3.22, 7.777], [0.004, 4.91, 7.756], [-2.216, 3.168, 7.832], [0.001, 6.403, 9.939], [-6.667, 7.841, 9.975], [-2.284, 7.788, 10.044], [2.258, 7.851, 10.096], [-8.884, 6.412, 10.138], [-4.512, 6.258, 10.106], [2.22, 3.455, 11.926], [-2.297, 3.566, 11.958], [-0.005, 5.108, 12.164], [-2.14, 9.49, 12.246], [-4.336, 11.302, 12.398], [-4.598, 5.037, 12.431], [-7.182, 8.218, 14.29], [-2.789, 7.966, 14.819], [-2.007, 3.229, 14.994], [2.217, 5.792, 14.999], [-4.103, 12.332, 15.154], [0.507, 3.86, 16.001], [-2.406, 5.648, 16.078], [-5.298, 7.337, 16.051], [-4.787, 4.753, 17.098], [-4.602, 9.848, 17.103], [-0.132, 6.493, 17.271], [-0.109, 1.481, 17.318], [-2.017, 8.616, 17.599], [-2.814, 2.698, 17.703], [2.564, 5.605, 17.762], [-7.326, 5.685, 17.753], [-6.799, 8.867, 18.748], [-0.14, 4.047, 18.808], [-4.626, 7.238, 18.771], [-2.449, 5.602, 18.878], [-4.009, 10.462, 19.738], [0.482, 7.331, 19.784], [-5.202, 3.918, 19.719], [-0.809, 0.818, 19.83], [-2.38, 8.033, 20.468], [2.089, 4.858, 20.508], [-6.855, 6.425, 20.484], [-2.385, 3.239, 20.531], [-4.007, 5.688, 21.342], [0.474, 2.539, 21.366], [-5.229, 8.759, 21.326], [-0.762, 5.592, 21.38], [-2.381, 10.397, 22.222], [2.07, 7.251, 22.293], [-0.163, 8.809, 22.263], [-4.614, 12.025, 22.267], [-6.256, 7.282, 23.189], [-1.785, 4.123, 23.276], [-2.97, 7.156, 23.238], [1.45, 4.001, 23.219], [-4.634, 4.83, 24.052], [-0.128, 1.696, 24.09], [-4.664, 9.578, 24.03], [-0.132, 6.438, 24.138]]}, "structure_relaxed_in_r2scan": {"lattice_angstrom": [[4.468, 6.376, 0.0], [-8.936, 6.376, 0.0], [-4.717, 0.836, 44.992]], "species": ["Ti", "Ti", "Ti", "Ti", "Ti", "Ti", "Ti", "Ti", "Ti", "Ti", "Ti", "Ti", "Sb", "Sb", "Sb", "Sb", "Te", "Te", "Te", "Cd", "Te", "Te", "Cd", "Cd", "Zn", "Te", "Zn", "Te", "Te", "Zn", "Te", "Cd", "Cd", "Cd", "Te", "Te", "Zn", "Te", "Zn", "Te", "Zn", "Te", "Te", "Cd", "Te", "Cd", "Te", "Cd", "Zn", "Te", "Zn", "Te", "Zn", "Te", "Te", "Cd", "Te", "Cd", "Te", "Cd", "Zn", "Te", "Zn", "Te", "Zn", "Te", "Te", "Cd", "Te", "Cd", "Te", "Cd", "Zn", "Te", "Zn", "Te", "Zn", "Te", "Te", "Cd", "Te", "Cd", "Te", "Cd", "Zn", "Te", "Te", "Te", "Zn", "Zn", "Cd", "Cd", "Te", "Cd", "Te", "Te", "Te", "Te", "Te", "Te", "Ti", "Ti", "Ti", "Ti", "Sb", "Sb", "Sb", "Sb", "Ti", "Ti", "Ti", "Ti", "Ti", "Ti", "Ti", "Ti", "Ti", "Ti", "Ti", "Ti", "Sb", "Sb", "Sb", "Sb", "Ti", "Ti", "Ti", "Ti", "Ti", "Ti", "Ti", "Ti", "Ti", "Ti", "Ti", "Ti", "Sb", "Sb", "Sb", "Sb"], "cartesian_positions_angstrom": [[-5.896, 4.889, -20.289], [-2.834, 4.705, -20.313], [-1.595, 1.676, -20.216], [-7.167, 7.914, -20.109], [2.316, 4.774, -19.21], [0.031, 6.345, -19.086], [-4.325, 9.596, -19.032], [-2.123, 7.986, -19.014], [-3.893, 3.153, -18.278], [-0.548, 3.142, -18.294], [-4.8, 6.434, -18.201], [-8.286, 6.383, -18.142], [-2.01, 10.726, -17.704], [-2.235, 5.221, -17.696], [2.459, 7.184, -17.618], [-6.813, 8.793, -17.493], [-0.471, 7.789, -16.6], [-3.716, 8.21, -16.573], [-4.473, 11.602, -14.677], [-6.59, 9.74, -14.516], [-0.006, 4.858, -14.468], [-4.538, 5.015, -14.412], [-2.377, 9.904, -14.016], [-2.317, 3.478, -13.959], [0.034, 0.053, -12.342], [-6.665, 7.911, -12.352], [-0.028, 6.247, -12.256], [2.182, 7.75, -12.204], [-2.247, 7.792, -12.228], [-4.506, 6.356, -12.185], [-4.44, 11.328, -10.092], [-6.677, 9.599, -10.091], [-2.263, 3.156, -10.005], [-2.24, 9.557, -10.02], [-4.478, 4.905, -9.971], [-0.026, 4.876, -9.987], [-4.483, 6.393, -7.783], [-2.242, 7.838, -7.798], [-8.916, 6.372, -7.827], [-6.7, 7.87, -7.844], [-0.012, 6.375, -7.797], [2.233, 7.813, -7.789], [-4.468, 4.912, -5.585], [-2.234, 9.564, -5.585], [-4.468, 11.288, -5.585], [2.234, 3.188, -5.585], [0.0, 4.912, -5.585], [-2.234, 3.188, -5.585], [-4.468, 6.376, -3.351], [-2.234, 7.841, -3.351], [-8.936, 6.376, -3.351], [-6.702, 7.841, -3.351], [0.0, 6.376, -3.351], [2.234, 7.841, -3.351], [-4.468, 4.912, -1.117], [-2.234, 9.564, -1.117], [-4.468, 11.288, -1.117], [2.234, 3.188, -1.117], [0.0, 4.912, -1.117], [-2.234, 3.188, -1.117], [-4.468, 6.376, 1.117], [-2.234, 7.841, 1.117], [-8.936, 6.376, 1.117], [-6.702, 7.841, 1.117], [0.0, 6.376, 1.117], [2.234, 7.841, 1.117], [-4.468, 4.912, 3.351], [-2.234, 9.564, 3.351], [-4.468, 11.288, 3.351], [2.234, 3.188, 3.351], [0.0, 4.912, 3.351], [-2.234, 3.188, 3.351], [-4.468, 6.376, 5.585], [-2.234, 7.841, 5.585], [-8.936, 6.376, 5.585], [-6.702, 7.841, 5.585], [0.0, 6.376, 5.585], [2.234, 7.841, 5.585], [-4.468, 4.875, 7.807], [-2.263, 9.56, 7.83], [-4.462, 11.331, 7.87], [2.257, 3.222, 7.771], [0.003, 4.905, 7.756], [-2.217, 3.162, 7.832], [-0.006, 6.394, 9.933], [-6.662, 7.853, 9.981], [-2.29, 7.784, 10.031], [2.256, 7.835, 10.09], [-8.875, 6.414, 10.144], [-4.52, 6.255, 10.088], [2.224, 3.496, 11.899], [-2.288, 3.563, 11.912], [-0.013, 5.112, 12.163], [-2.155, 9.52, 12.195], [-4.339, 11.322, 12.432], [-4.586, 5.023, 12.405], [-7.133, 8.241, 14.292], [-2.81, 7.919, 14.808], [-2.03, 3.237, 15.004], [2.192, 5.799, 15.051], [-4.079, 12.437, 15.201], [0.478, 3.797, 15.99], [-2.418, 5.64, 16.127], [-5.294, 7.327, 16.086], [-4.834, 4.725, 17.085], [-4.577, 9.865, 17.107], [-0.125, 6.487, 17.261], [-0.108, 1.482, 17.342], [-2.06, 8.588, 17.61], [-2.792, 2.76, 17.746], [2.586, 5.562, 17.784], [-7.33, 5.708, 17.798], [-6.784, 8.871, 18.779], [-0.159, 4.06, 18.812], [-4.616, 7.226, 18.798], [-2.474, 5.582, 18.882], [-4.019, 10.459, 19.76], [0.492, 7.358, 19.764], [-5.16, 3.879, 19.727], [-0.813, 0.822, 19.844], [-2.369, 8.031, 20.476], [2.083, 4.865, 20.52], [-6.854, 6.426, 20.517], [-2.374, 3.24, 20.55], [-3.971, 5.686, 21.336], [0.479, 2.561, 21.361], [-5.23, 8.762, 21.316], [-0.773, 5.566, 21.345], [-2.384, 10.39, 22.243], [2.085, 7.251, 22.301], [-0.155, 8.811, 22.263], [-4.61, 12.033, 22.28], [-6.233, 7.312, 23.212], [-1.776, 4.123, 23.297], [-2.999, 7.142, 23.246], [1.445, 3.968, 23.244], [-4.637, 4.835, 24.05], [-0.119, 1.699, 24.093], [-4.664, 9.577, 24.044], [-0.14, 6.434, 24.104]]}}], "notes_on_the_results": {"notes": ["in cells 1 and 2 the two interfaces together are rich in the semiconductor's anions, as the search could choose among a face's endings and add atoms; a real contact with fewer to draw on could have another barrier", "the search could add or remove atoms at the chemical potentials given, as if from a reservoir, and the interface energy includes what that gained; had the two crystals been their only source, with pure elements left over or the alloy's proportions shifted, the same cells would give 0.97 J/m², or less if those elements reacted in turn"]}, "run_times": ["structure search with the learned potential PET-MAD, 2 runs (140 to 175 atoms): 680 to 890 s each on 16 vCPUs (Intel Xeon).", "r²SCAN relaxation in our DFT code (175 atoms): 671 s on 60 vCPUs (Intel Xeon).", "r²SCAN single point in our DFT code (175 atoms): 604 s on 60 vCPUs (AMD EPYC).", "r²SCAN relaxation in our DFT code (140 atoms): 230 s on 16 vCPUs (AMD EPYC).", "r²SCAN single point in our DFT code (140 atoms): 171 s on 60 vCPUs (AMD EPYC)."]}